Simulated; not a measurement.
{"formula": "Rb3Be2F8", "space_group": "R-3m", "property": "Bader charges", "method": {"name": "r²SCAN, with Bader's analysis of the density", "program": "our DFT code", "known_error": "In our tests on over 100 crystals, our DFT code's and VASP's mean charges of an element differed by 0.01 e in the median, and by about 0.3 e at most, in perchlorates, where our DFT code's match a calculation with all the electrons."}, "notes": ["Sites are numbered by element in the order of the structure's list, and are given only where an element's atoms differ by 0.05 e or more.", "A Bader charge is not an oxidation state: in a salt it's usually smaller, and in an alloy it also counts how the atoms share the space.", "Our own script averages the atoms' charges, and gives any maximum of the density on a bond between two like atoms of a non-metal or metalloid to those atoms.", "Electrons between the atoms, as in an electride, count as an atom's unless the density has a maximum there.", "The remaining notes are on the crystal's structure and ground state.", "r²SCAN can give a metal moments that are too large, or that the real one lacks, and can choose the wrong order."], "caution": "The crystal's structure or ground state is in some doubt; see the notes after the results.", "structure": {"cell": {"a": 5.752, "c": 21.385}, "sites": [["Rb", "3a", 0, 0, 0], ["Rb", "6c", 0, 0, 0.2069], ["Be", "6c", 0, 0, 0.4123], ["F", "6c", 0, 0, 0.3397], ["F", "18h", 0.1473, 0.8527, 0.5653]], "relaxed_in": "r²SCAN", "starting_structure": "a calculated one from the Alexandria database"}, "values": {"mean_charges_e": {"Rb": 0.92, "Be": 1.78, "F": -0.79}, "charges_of_unlike_sites_e": {"F1": -0.74, "F2": -0.81}, "mean_basin_volumes_Å3": {"Rb": 24.3, "Be": 1.3, "F": 16.1}}, "ground_state": {"method": "r²SCAN", "program": "our DFT code", "energy_above_hull_meV_per_atom": 48, "magnetic_order": "ferromagnetic", "kind_of_order_is_decided_in_this_method": false}, "notes_on_the_results": {"notes": ["The remaining notes are on the crystal's structure and ground state.", "The magnetic order is undecided, since the lowest states are too close to rank with confidence.", "The crystal's carriers and moments are those of holes in its anions' p bands. A functional without exact exchange spreads such holes too far, and so can a hybrid on the same symmetric structure. A real crystal would probably trap them, on single anions or in bonds between two, and not be a magnetic metal."]}, "run_times": {"this_property": ["Our DFT code, r²SCAN single point with Bader charges (13 atoms, 784 k-points, spin-polarised): 20 s on 16 vCPUs (AMD EPYC)."]}}